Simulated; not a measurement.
{"formula": "VMo3Ga2C2", "space_group": "P3m1", "property": "magnetic ordering temperature, exchange couplings and magnons", "method": {"name": "r²SCAN linear response, with a classical Monte Carlo", "program": "The DFT code and UppASD 6.0.2"}, "notes": ["The spins are turned slightly, with all the electrons free to relax, and the energy is mapped on E = −Σ J e·e over pairs of unit vectors, so a positive J favours parallel spins.", "The Curie–Weiss temperature is much rougher than an ordering temperature, and can have the wrong sign where couplings compete.", "A coupling's neighbours are the number of such pairs that an atom of its first site has, on average."], "caution": "Some of these results are doubtful; see the notes after them.", "structure": {"cell": {"a": 3.02, "c": 13.03}, "sites": [["V", "1a", 0, 0, 0], ["Mo", "1a", 0, 0, 0.3196], ["Mo", "1b", "1/3", "2/3", 0.5025], ["Mo", "1b", "1/3", "2/3", 0.8284], ["Ga", "1a", 0, 0, 0.665], ["Ga", "1b", "1/3", "2/3", 0.1574], ["C", "1c", "2/3", "1/3", 0.411], ["C", "1c", "2/3", "1/3", 0.9207]], "relaxed_in": "r²SCAN", "starting_structure": "a calculated one from the Open Quantum Materials Database"}, "values": {"curie_temperature_K": 79, "mean_field_temperature_K": 102, "curie_weiss_temperature_K": 102, "model_keeps_the_order": true, "magnon_bandwidth_meV": 143, "mean_spins_with_what_they_induce_μB": {"V": 0.49}, "chief_couplings": [{"pair": "V–V", "distance_Å": 3.02, "neighbours": 6, "J_meV": 2.15}, {"pair": "V–V", "distance_Å": 5.23, "neighbours": 6, "J_meV": 0.53}, {"pair": "V–V", "distance_Å": 6.04, "neighbours": 6, "J_meV": 1.28}, {"pair": "V–V", "distance_Å": 7.99, "neighbours": 12, "J_meV": 0.24}, {"pair": "V–V", "distance_Å": 15.28, "neighbours": 12, "J_meV": 0.05}, {"pair": "V–V", "distance_Å": 15.28, "neighbours": 12, "J_meV": 0.01}]}, "ground_state": {"method": "r²SCAN", "program": "dft", "energy_above_hull_meV_per_atom": 42, "magnetic_order": "ferromagnetic", "kind_of_order_is_decided_in_this_method": false}, "notes_on_the_results": {"notes": ["In this calculation it is a metal.", "All of one atom's couplings add up to: V +26.3 meV. The model fades them out between 12 and 24 Å, and each sum is of the faded ones, though the chief couplings are given whole.", "In the model this order is stable against every small turn, so no spiral, canting or other order lies lower.", "In one direction its order has next to no stiffness, since its layers or chains are hardly coupled or since couplings cancel, and a lone layer or chain of such spins never quite orders. So the Monte Carlo's figure is only an estimate: the temperature at which the order spreads across the finite sample that was simulated, or across one of its layers. Whether and where the real crystal orders would depend on its anisotropy and on quantum fluctuations, which are left out.", "The magnons are from linear spin-wave theory without anisotropy, and the stiffness D of ħω = Dq² is 383 meV Å², the geometric mean of three principal values that run from 110 to 720. That is an exchange stiffness A of 0.73 pJ/m. But the long waves depend too much on distant couplings for that to be given as a value. The higher magnons would be broadened by the electrons' spin flips. The model holds these small moments at a fixed size, so its magnons may be far off.", "The response is on a k-mesh of 972 points, with a smearing of 0.1 eV.", "Moments this small change their size as they turn, which the model leaves out, so the temperatures may be wrong by a factor of two or more.", "A metal's distant couplings converge slowly. In our test on 142 metals of up to 16 atoms, by the force theorem, a k-mesh 1.5 times as fine, with the couplings faded out by 36 Å, changed the mean-field temperature by a median 1%. It changed those stiffnesses and magnon speeds that we would give as values by a median 3%, and one in ten by over 14%, and it reversed the order's stability against small turns in 9 of the metals.", "The remaining notes are on the crystal's structure and ground state.", "The magnetic order is undecided, since the lowest states are too close to rank with confidence. DFT often gives a metal weak moments that the real one lacks, so this one's may not be real."]}, "run_times": {"this_property": ["r²SCAN single point (8 atoms, 162 k-points, spin-polarised, light settings): 9 s on 4 vCPUs (AMD EPYC).", "r²SCAN single point with exchange couplings (8 atoms, 972 k-points, spin-polarised): 3.3 min on 8 vCPUs (Intel Xeon).", "UppASD, classical Heisenberg Monte Carlo temperature scan with the model's ground state and spin waves (1 spin and 280 couplings per cell, supercells of some thousands of spins): 5.5 min on 2 vCPUs (AMD EPYC).", "Together these used 38 vCPU-minutes."]}}